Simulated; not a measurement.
{"material": "amorphous SiO₂/largely crystalline HfO₂ with an oxide layer of 50% Sc and 50% Zr", "family": "dipole layers between amorphous silica and largely crystalline hafnia", "design": {"dopant": "Sc", "codopant": "Zr", "share": 50}, "added_cations_1e14_per_cm2": {"Sc": 3.63, "Zr": 3.63}, "method": "Learned potentials made this structure. NEP89 quenched the two films, and PET-MAD relaxed them, and then, with every mass set to 25 u, melted the middle of the stack at 5000 K, held it at 3200 K for 4.5 ps, cooled it to 1400 K in 9 ps and then to 100 K, and relaxed it. r²SCAN at 500 eV (PAW, Γ point, dipole correction) then relaxed it for up to 12 steps, towards 0.12 eV/Å. Atoms tagged 0 stayed where the potentials put them, and those tagged 2 moved as one body. The undoped stacks' and crystalline oxides' values were calculated beforehand in the DFT code, with the same PAW files. A threshold shift is the vacuum step of a blank, which is the same stack with a layer of HfO₂, less this stack's.", "check_against_measurements": "This method missed its check: for six elements, differences between mean shifts were 0.32 V off, where 0.25 was allowed and predicting no change gives 0.44. That supports a large change's direction, and not its size. The other quantities are unchecked. Measured with Sc alone, in other stacks: −0.05 V for a whole film of its oxide, with fixed charge taken out (Adachi et al., ECS Transactions 11(4), 157, 2007). No measured shift was compared for Zr.", "limits": "There is no silicon channel, gate metal or fixed charge, and the layer was put at the interface by hand. The potentials have no explicit long-range electrostatics. PET-MAD's energies favour large dipoles more than r²SCAN's do, so it probably exaggerates differences between layers. The slab's free faces can set its gap. The melt's height is fixed by an assumed volume for each oxide, which the added thickness mostly repeats.", "note": "This is one small glass. Its step scatters from glass to glass by 0.6 to 1.2 V, depending on the layer, so only the mean of many is a prediction. A state's shares are as the DFT code divides it among the atoms, and another division would give other shares.", "zero_of_the_shifts": "The blank only adds HfO₂ to HfO₂, which should shift nothing, yet its vacuum step lies 0.26 ± 0.05 V from that of the stack with no layer, for an unknown cause. So the zero of these shifts is unsure by about that much, and those from the blank were mostly more negative than the measured ones. This layer's mean shift is negative from the blank and positive from the stack with no layer, so the calculation doesn't show which way it moves a threshold.", "threshold_shift_of_all_cells_V": {"mean": -0.01, "standard_error": 0.059, "cells": 127, "mean_from_the_stack_with_no_layer": 0.251}, "r2SCAN": {"vacuum_step_hafnia_less_silica_eV": -1.522, "slab_gap_eV": 4.031, "highest_filled_state_shares": {"Si": 0.0, "O": 0.95, "Hf": 0.03, "Zr": 0.0, "Sc": 0.01}, "lowest_empty_state_shares": {"Si": 0.0, "O": 0.4, "Hf": 0.51, "Zr": 0.07, "Sc": 0.02}, "threshold_shift_V": -0.879, "largest_force_left_eV_per_angstrom": 0.089, "dopants": {"Sc": {"effective_coordination_number": 4.45, "oxygen_bond_angstrom": 2.073, "share_of_its_oxygens_on_Si": 0.44, "share_of_its_oxygens_on_Hf": 0.67}, "Zr": {"effective_coordination_number": 5.06, "oxygen_bond_angstrom": 2.073, "share_of_its_oxygens_on_Si": 0.25, "share_of_its_oxygens_on_Hf": 0.65}}, "Si_O_Si_bridges": 39, "oxygens_on_one_Si": 18, "O_O_bonds": 0}, "structure_from_the_learned_potentials": {"cell_angstrom": [10.5, 10.5, 29.0], "elements": "Si O O O O O Si Si Si O O Si O O O O Si O Si O O Si Si O O O Si O O Si O O Si Si O Si O Si O O Si Si Si O O O O O Si O O O O O O O O O Si O O O Si O Si O Si O O O Si O Hf Hf Hf O O O O O O O O O O O O Hf Hf Hf O O Hf Hf Hf O Hf Hf O Hf Hf O O O O O Hf O O O Hf Hf O Hf O O O Hf O Hf O O O O O O O O Hf O O O O O O Hf Hf Hf O Hf O O O O O Zr Zr O O Sc O O O O O Sc O Sc Zr Zr O O O O Sc O", "tags": "1110001011101001010110000001010001111000110010010101001010110110100101012222112221122111111211222121212111221111211122122111122222122121222111221111111111111111111111", "positions_angstrom": [[8.192, 4.08, 11.194], [8.936, 5.002, 10.055], [4.369, 10.393, 9.856], [1.648, 9.165, 5.798], [3.771, 7.743, 5.42], [7.476, 1.032, 6.061], [5.494, 2.37, 16.342], [8.667, 5.42, 8.474], [7.039, 8.236, 14.6], [2.18, 2.135, 11.433], [5.412, 5.226, 13.433], [5.131, 8.196, 6.207], [0.394, 0.702, 12.772], [7.151, 5.95, 8.354], [3.136, 3.356, 7.363], [6.939, 8.1, 12.958], [9.757, 3.975, 6.452], [8.159, 9.343, 14.944], [4.71, 3.02, 7.335], [6.184, 3.375, 15.297], [0.566, 4.021, 12.004], [0.182, 9.459, 6.414], [2.316, 7.725, 6.116], [6.136, 0.165, 8.083], [9.752, 8.157, 6.077], [8.655, 4.036, 7.64], [6.038, 0.501, 6.524], [2.285, 9.964, 11.286], [9.465, 2.635, 5.646], [1.943, 3.817, 11.261], [4.958, 1.707, 6.397], [1.26, 6.576, 5.697], [10.224, 6.617, 6.262], [3.706, 9.308, 10.851], [3.373, 3.804, 14.369], [5.686, 2.655, 10.439], [2.582, 0.638, 14.171], [5.891, 5.716, 7.365], [1.317, 1.88, 8.665], [0.708, 3.971, 7.169], [5.98, 0.004, 9.636], [3.793, 5.126, 13.416], [0.189, 0.71, 8.824], [9.818, 6.382, 7.833], [7.0, 0.18, 12.749], [0.458, 9.828, 7.99], [9.933, 0.17, 5.698], [6.607, 1.325, 10.296], [9.016, 1.282, 6.414], [4.807, 2.415, 11.789], [6.062, 6.858, 6.191], [0.07, 0.506, 10.395], [9.345, 1.273, 8.035], [4.539, 5.926, 8.257], [3.583, 7.863, 10.074], [2.402, 7.455, 7.726], [8.251, 4.734, 12.717], [9.585, 5.311, 5.524], [1.327, 0.754, 11.403], [1.951, 4.158, 9.656], [4.741, 8.423, 7.778], [4.693, 9.261, 12.157], [1.156, 10.394, 14.079], [5.104, 2.772, 8.88], [6.344, 9.33, 12.102], [5.697, 9.625, 5.701], [1.774, 3.389, 8.234], [3.126, 4.708, 11.962], [5.662, 4.224, 6.766], [6.662, 3.931, 10.681], [3.788, 7.325, 8.533], [6.678, 9.281, 10.485], [4.366, 4.543, 23.14], [7.866, 9.796, 23.158], [6.116, 1.879, 22.043], [7.866, 0.764, 21.766], [4.301, 0.71, 18.512], [0.702, 3.418, 15.352], [6.118, 8.501, 23.527], [4.367, 3.29, 21.555], [7.87, 8.545, 21.573], [9.615, 4.721, 20.212], [4.66, 1.26, 15.434], [6.114, 5.69, 23.573], [6.113, 0.444, 23.579], [0.203, 9.513, 18.264], [5.68, 4.505, 19.551], [3.474, 10.497, 16.634], [4.428, 9.485, 19.52], [4.077, 7.361, 16.008], [6.714, 9.894, 19.334], [4.366, 0.763, 21.758], [9.531, 9.567, 16.466], [7.111, 4.849, 14.379], [4.366, 9.797, 23.155], [0.866, 0.764, 21.759], [0.866, 4.544, 23.146], [7.781, 4.411, 19.626], [4.368, 8.542, 21.572], [4.343, 2.765, 19.285], [7.865, 4.543, 23.144], [4.27, 8.755, 17.712], [2.616, 0.447, 23.576], [8.839, 2.408, 14.383], [6.213, 2.052, 19.953], [3.047, 4.486, 19.215], [2.618, 7.133, 22.052], [9.613, 3.251, 23.519], [8.302, 3.197, 18.209], [5.55, 8.433, 15.189], [4.418, 6.003, 19.181], [0.983, 8.05, 19.402], [9.619, 8.503, 23.529], [7.715, 8.067, 19.352], [2.872, 7.237, 19.935], [4.868, 6.135, 17.306], [7.867, 6.018, 21.76], [9.615, 1.882, 22.047], [7.869, 6.101, 18.527], [9.618, 7.134, 22.054], [2.618, 5.692, 23.573], [10.335, 7.686, 16.16], [9.62, 1.36, 19.862], [9.584, 7.665, 20.022], [2.509, 2.026, 19.946], [2.617, 3.251, 23.511], [0.862, 3.291, 21.561], [9.617, 0.446, 23.58], [2.616, 1.88, 22.042], [7.866, 3.291, 21.558], [1.099, 8.865, 13.641], [9.616, 5.691, 23.573], [0.868, 6.016, 21.759], [2.646, 8.801, 15.842], [0.866, 8.542, 21.572], [7.704, 1.16, 18.835], [0.866, 9.798, 23.154], [6.117, 7.134, 22.052], [6.115, 3.249, 23.512], [0.913, 4.494, 19.517], [5.86, 7.38, 19.924], [0.786, 6.22, 18.594], [4.368, 6.016, 21.755], [2.616, 8.504, 23.526], [4.288, 3.118, 17.218], [1.037, 0.827, 19.038], [9.597, 2.821, 16.527], [2.362, 5.949, 16.214], [8.163, 8.407, 17.464], [8.813, 6.475, 16.771], [0.643, 3.284, 17.945], [0.113, 6.026, 13.907], [6.507, 1.566, 17.259], [0.097, 0.25, 15.213], [1.917, 0.966, 17.231], [2.351, 4.013, 16.343], [8.752, 4.613, 15.803], [3.943, 1.991, 13.548], [1.285, 7.216, 14.782], [8.73, 1.171, 12.934], [8.737, 2.559, 11.553], [2.344, 9.782, 19.638], [9.093, 0.927, 17.248], [3.307, 6.568, 14.011], [10.191, 4.191, 13.731], [7.471, 6.724, 15.144]]}, "structure_after_r2SCAN": {"cell_angstrom": [10.5, 10.5, 29.0], "elements": "Si O O O O O Si Si Si O O Si O O O O Si O Si O O Si Si O O O Si O O Si O O Si Si O Si O Si O O Si Si Si O O O O O Si O O O O O O O O O Si O O O Si O Si O Si O O O Si O Hf Hf Hf O O O O O O O O O O O O Hf Hf Hf O O Hf Hf Hf O Hf Hf O Hf Hf O O O O O Hf O O O Hf Hf O Hf O O O Hf O Hf O O O O O O O O Hf O O O O O O Hf Hf Hf O Hf O O O O O Zr Zr O O Sc O O O O O Sc O Sc Zr Zr O O O O Sc O", "tags": "1110001011101001010110000001010001111000110010010101001010110110100101012222112221122111111211222121212111221111211122122111122222122121222111221111111111111111111111", "positions_angstrom": [[8.228, 4.062, 11.171], [8.97, 4.997, 10.041], [4.359, 10.418, 9.833], [1.648, 9.165, 5.798], [3.771, 7.743, 5.42], [7.476, 1.032, 6.061], [5.521, 2.306, 16.092], [8.667, 5.42, 8.474], [7.016, 8.236, 14.498], [2.229, 2.145, 11.412], [5.402, 5.292, 13.353], [5.131, 8.196, 6.207], [0.41, 0.758, 12.72], [7.151, 5.95, 8.354], [3.136, 3.356, 7.363], [6.919, 8.064, 12.86], [9.757, 3.975, 6.452], [8.088, 9.408, 14.775], [4.71, 3.02, 7.335], [6.269, 3.351, 15.138], [0.562, 3.943, 11.997], [0.182, 9.459, 6.414], [2.316, 7.725, 6.116], [6.136, 0.165, 8.083], [9.752, 8.157, 6.077], [8.655, 4.036, 7.64], [6.038, 0.501, 6.524], [2.277, 10.0, 11.217], [9.465, 2.635, 5.646], [1.928, 3.824, 11.227], [4.958, 1.707, 6.397], [1.26, 6.576, 5.697], [10.224, 6.617, 6.262], [3.696, 9.323, 10.819], [3.358, 3.873, 14.277], [5.721, 2.673, 10.408], [2.544, 0.61, 14.123], [5.891, 5.716, 7.365], [1.317, 1.88, 8.665], [0.708, 3.971, 7.169], [5.97, 0.014, 9.627], [3.79, 5.172, 13.31], [0.189, 0.71, 8.824], [9.818, 6.382, 7.833], [6.989, 0.17, 12.66], [0.458, 9.828, 7.99], [9.933, 0.17, 5.698], [6.619, 1.329, 10.275], [9.016, 1.282, 6.414], [4.828, 2.465, 11.741], [6.062, 6.858, 6.191], [0.052, 0.523, 10.386], [9.345, 1.273, 8.035], [4.539, 5.926, 8.257], [3.574, 7.872, 10.063], [2.402, 7.455, 7.726], [8.265, 4.717, 12.688], [9.585, 5.311, 5.524], [1.329, 0.785, 11.359], [1.918, 4.178, 9.635], [4.741, 8.423, 7.778], [4.672, 9.279, 12.126], [1.136, 10.338, 13.957], [5.104, 2.772, 8.88], [6.323, 9.318, 12.045], [5.697, 9.625, 5.701], [1.774, 3.389, 8.234], [3.124, 4.727, 11.872], [5.662, 4.224, 6.766], [6.702, 3.942, 10.637], [3.788, 7.325, 8.533], [6.645, 9.26, 10.431], [4.104, 4.462, 22.878], [7.604, 9.714, 22.896], [5.853, 1.797, 21.781], [7.604, 0.682, 21.503], [4.157, 0.698, 18.261], [0.705, 3.515, 15.442], [5.855, 8.42, 23.265], [4.105, 3.209, 21.293], [7.607, 8.463, 21.31], [9.337, 4.658, 19.997], [4.63, 1.284, 15.156], [5.851, 5.609, 23.31], [5.85, 0.363, 23.317], [0.062, 9.504, 18.072], [5.386, 4.485, 19.355], [3.346, 10.55, 16.345], [4.209, 9.488, 19.29], [4.023, 7.417, 15.81], [6.494, 9.829, 19.108], [4.104, 0.681, 21.496], [9.415, 9.562, 16.291], [7.102, 4.928, 14.304], [4.103, 9.716, 22.892], [0.603, 0.683, 21.496], [0.603, 4.463, 22.883], [7.492, 4.345, 19.386], [4.106, 8.461, 21.309], [4.12, 2.701, 19.012], [7.602, 4.461, 22.881], [4.079, 8.702, 17.514], [2.353, 0.366, 23.314], [8.904, 2.346, 14.353], [6.005, 2.025, 19.673], [2.786, 4.397, 18.593], [2.355, 7.052, 21.79], [9.35, 3.17, 23.256], [8.034, 3.149, 17.974], [5.526, 8.484, 15.06], [4.179, 5.955, 18.858], [0.734, 7.996, 19.145], [9.356, 8.422, 23.266], [7.46, 7.993, 19.117], [2.493, 6.983, 19.665], [4.781, 6.071, 17.027], [7.604, 5.937, 21.498], [9.353, 1.8, 21.785], [7.63, 6.045, 18.327], [9.355, 7.053, 21.791], [2.355, 5.61, 23.311], [10.282, 7.74, 15.945], [9.348, 1.278, 19.681], [9.348, 7.625, 19.775], [2.318, 1.964, 19.707], [2.355, 3.17, 23.248], [0.599, 3.21, 21.299], [9.355, 0.365, 23.317], [2.354, 1.799, 21.779], [7.603, 3.21, 21.296], [1.046, 8.857, 13.378], [9.353, 5.61, 23.311], [0.605, 5.934, 21.497], [2.57, 8.85, 15.573], [0.604, 8.46, 21.309], [7.511, 1.072, 18.626], [0.604, 9.716, 22.892], [5.854, 7.052, 21.789], [5.852, 3.168, 23.25], [0.629, 4.498, 19.325], [5.575, 7.322, 19.66], [0.288, 6.133, 18.2], [4.105, 5.935, 21.492], [2.354, 8.422, 23.263], [4.338, 3.062, 16.977], [0.786, 0.86, 18.763], [9.49, 2.812, 16.43], [2.29, 6.092, 16.082], [8.102, 8.364, 17.303], [8.936, 6.429, 16.764], [0.324, 3.033, 18.049], [0.116, 6.006, 13.739], [6.471, 1.354, 16.937], [0.066, 0.157, 15.078], [1.808, 0.978, 17.017], [2.446, 4.162, 16.266], [8.763, 4.643, 15.681], [3.831, 2.036, 13.387], [1.229, 7.26, 14.587], [8.73, 1.128, 12.896], [8.743, 2.535, 11.52], [2.165, 9.701, 19.413], [9.067, 0.909, 17.138], [3.267, 6.616, 13.851], [10.205, 4.174, 13.744], [7.494, 6.769, 15.075]]}, "run_times": ["melt and quench of 2 cells with the learned potential PET-MAD, 64 runs (166 atoms): 2,042 to 5,586 s each on 4 vCPUs (AMD EPYC, Intel Xeon).", "r²SCAN relaxation, 128 runs (166 atoms): 121 to 901 s each on 16 vCPUs (AMD EPYC, Intel Xeon).", "HSE06 single point, 4 runs (166 atoms): 577 to 1,641 s each on 16 vCPUs (AMD EPYC, Intel Xeon)."]}